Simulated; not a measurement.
{"formula": "LaIBrF", "space_group": "R3m", "property": "refractive index and optical absorption", "method": {"name": "r²SCAN with spin–orbit coupling, by independent particles, with the shift that would give HSE06's gap without the coupling, and without excitons, local fields or phonons", "program": "dft", "known_error": "In our tests it missed 15 measured gaps of compounds of Tl, Pb or Bi by 0.4 eV on average, mostly too low, and eight refractive indices were 4% too high."}, "notes": ["Each transition is smeared by 0.1 eV, which limits how well an onset is placed.", "Local fields would lower the index and the absorption most for light polarised perpendicular to its layers. In our tests on four layered semiconductors, that index less the one within the layers was 0.2 to 0.6 too high, so a large birefringence may be half the real one, and a small one many times too small or of the wrong sign. r²SCAN misplaces the f levels of La, so the transitions from or to them are unreliable.", "The onsets share the error of HSE06's gap. In our tests on 150 semiconductors to which it gave 1 to 4 eV, HSE06 missed the measured gap by 0.3 eV on average, and was up to about 1 eV too narrow in ionic ones.", "The remaining notes are on the crystal's structure and ground state.", "The gap of a halide in r²SCAN+rVV10 is typically 25 to 35% too narrow, by our tests.", "With spin–orbit coupling a gap in r²SCAN+rVV10 is usually too narrow, so it needn't be nearer the real one than the gap without."], "structure": {"cell": {"a": 4.243, "c": 22.305}, "sites": [["La", "3a", 0, 0, 0], ["I", "3a", 0, 0, 0.4342], ["Br", "3a", 0, 0, 0.2466], ["F", "3a", 0, 0, 0.6663]], "relaxed_in": "r²SCAN+rVV10", "starting_structure": "a calculated one from the Alexandria database"}, "values": {"refractive_index_at_long_wavelengths": 1.99, "electronic_permittivity": 3.94, "refractive_index_at_589_nm": 2.05, "refractive_index_at_589_nm_by_polarisation": {"across c": 2.04, "along c": 2.06}, "birefringence_at_long_wavelengths": 0.023, "birefringence_at_589_nm": 0.025, "abbe_number": 22, "onset_of_direct_absorption_at_1_per_μm_eV": 3.75, "onset_above_band_gap_eV": 0.08, "onset_of_direct_absorption_at_10_per_μm_eV": 4.36, "direct_absorption_at_589_nm_per_μm": 0, "efficiency_of_an_ideal_solar_cell_0.5_μm_thick_by_direct_absorption_percent": 0.4}, "ground_state": {"method": "r²SCAN+rVV10", "program": "dft", "energy_above_hull_meV_per_atom": 3, "magnetic_order": "none"}, "notes_on_the_results": {"notes": ["Every transition is moved up by 0.76 eV, which without the coupling would make the least direct gap 4.04 eV, as in HSE06. The coupling narrows r²SCAN's least direct gap by 0.31 eV, to 2.97 eV, which the shift makes 3.73 eV. It narrows r²SCAN's band gap by 0.32 eV, and the same change turns the 4.00 eV in HSE06 into 3.68 eV.", "Some polarisation reaches 1 per μm at 3.73 eV, and at 3.93 eV all of them do, a spread of 0.21 eV. By axis, it is first reached at 3.73 eV across c and 3.93 eV along c.", "Up to 11 eV, the mean ε₂, smoothed by 0.1 eV, has peaks of 6.7 at 7.2 eV, 4.0 at 8.9 eV and 4.0 at 10.5 eV.", "Without the coupling, by the same functional and shift, absorption would reach 1 per μm at 4.04 eV, which is 0.04 eV above its band gap of 4.00 eV; the spread between polarisations would be 0.26 eV; the index at 589 nm would be 2.04; the Abbe number would be 23.3; a film's efficiency would be 0.0%."]}, "run_times": {"this_property": ["r²SCAN single point, 2 runs (4 atoms): 9 s (81 k-points) and 10 s (392 k-points) on 4 vCPUs (Intel Xeon).", "r²SCAN single point with band energies, 2 runs (4 atoms, 81 k-points): 10 s (bands at 6 k-points) and 19 s (bands at 68 k-points) on 4 vCPUs (Intel Xeon).", "HSE06 single point with band energies (4 atoms, 49 k-points, bands at 4 k-points): 14 s on 16 vCPUs (Intel Xeon).", "r²SCAN+SOC single point with band energies (4 atoms, 81 k-points, with a search for the band edges over many further k-points): 5 s on 16 vCPUs (AMD EPYC).", "r²SCAN+SOC single point with independent-particle optics (4 atoms, 196 k-points, 24,500-point k-mesh for the optics, 110 bands): 11 min on 16 vCPUs (Intel Xeon).", "r²SCAN single point with independent-particle optics (4 atoms, 196 k-points, 24,500-point k-mesh for the optics, 55 bands): 1.7 min on 16 vCPUs (Intel Xeon).", "r²SCAN single point with independent-particle optics (4 atoms, 196 k-points, 55 bands, k·p interpolation between the k-points): 55 s on 4 vCPUs (Intel Xeon).", "Together these used 3.6 vCPU-hours."]}}